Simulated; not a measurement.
{"formula": "NH2TeF5", "space_group": "P2_1", "property": "spin–orbit splittings at the band edges", "method": {"name": "r²SCAN with spin–orbit coupling", "program": "dft", "known_error": "In our tests on 11 semiconductors with no atom heavier than tellurium, r²SCAN's split-off energies were typically 5% under the measured ones (in Carrier and Wei, arXiv:cond-mat/0403409), while its gaps are usually too narrow, and its spin splittings have had only one test against measurement (Sakano et al., arXiv:1205.3005)."}, "notes": ["The bands, and so the gap, were made self-consistent with spin–orbit coupling, with no atom moved.", "Coordinates of k are in the reciprocal axes of the conventional cell.", "The remaining notes are on the crystal's structure and ground state.", "In a crystal of molecules, the gap in r²SCAN+rVV10 was typically 35 to 45% narrower than by G₀W₀ in our tests."], "structure": {"cell": {"a": 5.096, "b": 8.757, "c": 5.104, "beta": 112.17}, "sites": [["N", "2a", 0.2649, 0, 0.5046], ["H", "2a", 0.2958, 0.0255, 0.7091], ["H", "2a", 0.456, 1.0014, 0.4838], ["Te", "2a", 0.0206, 0.1542, 0.2614], ["F", "2a", 0.2083, 0.6551, 0.5278], ["F", "2a", 0.2225, 0.7964, 0.9769], ["F", "2a", 0.2206, 0.51, 0.9776], ["F", "2a", 0.2263, 0.1572, 0.0259], ["F", "2a", 0.2228, 0.3235, 0.46]], "relaxed_in": "r²SCAN+rVV10", "starting_structure": "a measured one from the Crystallography Open Database"}, "values": {"r²SCAN_gap_without_the_coupling_eV": 3.47, "r²SCAN_gap_with_the_coupling_eV": 3.48, "valence_top_at": "zone-boundary point k = (0.5, 0, −0.5)", "conduction_bottom_at": "Γ", "valence_spin_splitting_meV": 0, "valence_spin_splitting_coefficient_α_eV_Å": "under 0.05", "conduction_spin_splitting_meV": 0, "conduction_spin_splitting_coefficient_α_eV_Å": "under 0.05"}, "ground_state": {"method": "r²SCAN+rVV10", "program": "dft", "energy_above_hull_meV_per_atom": 207, "magnetic_order": "none"}, "notes_on_the_results": {"notes": ["Without the coupling, neither edge is a threefold level that lies clear of the other bands, so no split-off energy is given.", "Spins at the valence edge: the band's two branches lie within 1 meV of each other. Near the zone-boundary point k = (0.5, 0, −0.5) they have no splitting that is linear in k, or one with a coefficient under 0.05 eV Å. The fit gives about 0.006, which is too small to be resolved here.", "Spins at the conduction edge: the band's two branches lie within 1 meV of each other. Near Γ they have no splitting that is linear in k, or one with a coefficient under 0.05 eV Å. The fit gives about 0.011, which is too small to be resolved here.", "The remaining notes are on the crystal's structure and ground state.", "Its volume ends 8% smaller than in the measured structure from which it began. The calculation leaves out thermal and zero-point expansion."]}, "run_times": {"this_property": ["r²SCAN single point (18 atoms, 48 k-points): 24 s on 4 vCPUs (Intel Xeon).", "r²SCAN single point (18 atoms, 180 k-points): 18 s on 16 vCPUs (Intel Xeon).", "r²SCAN single point with band energies (18 atoms, 48 k-points, bands at 86 k-points): 13 s on 16 vCPUs (Intel Xeon).", "r²SCAN single point with band energies (18 atoms, 48 k-points, bands at 10 k-points): 21 s on 4 vCPUs (Intel Xeon).", "r²SCAN+SOC single point with band energies (18 atoms, 48 k-points, with a search for the band edges over many further k-points): 30 s on 16 vCPUs (AMD EPYC).", "Together these used 19 vCPU-minutes."]}}